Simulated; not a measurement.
{"formula": "RuMo2Se4", "space_group": "P-1", "property": "point defect", "of": {"defect": "interstitial H"}, "method": {"name": "DD-RSH-CAM supercell at one k-point, with the atoms held where r²SCAN left them after a search in PBEsol, and corrected for its size", "program": "VASP 6.6.1, with our DFT code for the band gap and the permittivities, our DFT code for the step to the valence-band top, and pydefect 0.10.1 for the correction", "known_error": "Hydrogen's levels were 0.13 eV from measured ones on average in eight semiconductors. Any check of this hybrid's levels against measurement, here or in the notes, used r²SCAN's step from the supercell's highest filled level to the valence-band top. None was repeated with the hybrid's own step, which is used here. That step is calculated in our DFT code, and is taken to be the same in VASP."}, "notes": ["Charges from +1 to −1 were calculated, in a supercell of 56 atoms whose images lie 10.9 Å apart. There, at one mean-value k-point, away from Γ, VASP relaxed 14 defect structures with PBEsol, and then, with r²SCAN, the best at each charge that the defect held. A relaxation stops, often at its first step in the second functional, once it is predicted to gain under 4 meV more in the first or 8 meV in the second, and that gain is counted. One that runs out of steps may have up to 50 meV left. The size correction (after Kumagai and Oba) uses a static permittivity of 13.6 to 18.0 by axis.", "Only its likeliest places were calculated, so a lower one may have been missed. Only the nearest neighbours are listed, so longer bonds may be left out."], "structure": {"cell": {"a": 6.705, "b": 6.709, "c": 6.814, "alpha": 92.14, "beta": 94.38, "gamma": 94.02}, "sites": [["Ru", "2i", 0.0504, 0.4108, 0.238], ["Mo", "2i", 0.0845, 0.7625, 0.448], ["Mo", "2i", 0.2633, 0.4589, 0.5906], ["Se", "2i", 0.1222, 0.285, 0.8825], ["Se", "2i", 0.2304, 0.1311, 0.3809], ["Se", "2i", 0.2769, 0.7873, 0.7835], ["Se", "2i", 0.3705, 0.6265, 0.2716]], "relaxed_in": "r²SCAN", "starting_structure": "a calculated one from the Materials Project"}, "values": {"host_band_gap_eV": 0.91, "stable_charges": [1, 0], "transition_levels": [{"charges": "+1/0", "above_valence_band_eV": 0.56, "below_conduction_band_eV": 0.34}]}, "ground_state": {"method": "r²SCAN", "program": "our DFT code", "energy_above_hull_meV_per_atom": 0, "magnetic_order": "none"}, "notes_on_the_results": {"notes": ["VASP then ran DD-RSH-CAM on three of the defect's structures and on the perfect cell, with the atoms held. Those are the states that were stable in r²SCAN or might become so, and the hybrid hasn't tested any other charge. The valence-band top is the perfect cell's highest level, moved by DD-RSH-CAM's own step from its k-point to the true top, and the gap of 0.9 eV is DD-RSH-CAM's by our DFT code. The step from the perfect cell's highest filled level to the valence-band top is 0.26 eV, by two DD-RSH-CAM runs in our DFT code on r²SCAN's structures: the perfect supercell at its one k-point, and the crystal's own cell on a k-mesh. Having only one k-point shifts that level, usually downwards through the exact exchange, and counting the step from it cancels that error. DD-RSH-CAM's share of exact exchange falls from 100% at short range to 7% at long range, which is the inverse of the crystal's electronic permittivity, and is half way between at 0.4 Å. Where a band edge is made of d levels whose shell isn't full, DD-RSH-CAM's gap can be far too wide: by 1 to 3 eV in the monoxides from MnO to NiO (Liu et al., 2020, J. Phys.: Condens. Matter 32, 015502). In our tests it is 0.7 eV too wide in TiO₂, whose shell is empty, and in LiCoO₂, whose cobalt has no moment, it is 6.5 eV where HSE06 gives 4.2.", "As the Fermi level rises through the gap, the defect's charge goes from +1 to 0. (+1/0) lies 0.56 eV above the valence-band top and 0.34 eV below the conduction-band bottom. No negative state was found to be stable in the gap (though the crossing (0/−1) lies only 0.05 eV inside the conduction band).", "Counting from the valence-band top, the study from r²SCAN's energies, in HSE06's gap of 0.9 eV, has (+1/0) at 0.82 eV. That puts (+1/0) 0.10 eV below HSE06's conduction-band bottom.", "At a charge of +1, it has 4 Mo at 1.91 Å and 2 Ru at 1.93 to 1.97 Å. At a charge of 0, with one unpaired electron and 63% of the atoms' spin on one Ru, it has 1 Se at 1.55 Å.", "The remaining notes are on the crystal's structure and ground state.", "At its size, the gap in r²SCAN is typically 20 to 40% too narrow, by our tests, and can be under half the real one."]}, "run_times": {"this_property": ["Our DFT code, r²SCAN DFPT permittivity and Born charges with their ground state (14 atoms, 128 k-points, further k-points of its own for the field's response): 4.6 min on 16 vCPUs (AMD EPYC).", "Our DFT code, RPA@r²SCAN dielectric matrix at one q-point with its ground state (14 atoms, 2 k-points, 1,271 empty bands, 150 eV screening cutoff): 45 s on 16 vCPUs (AMD EPYC).", "Our DFT code, DD-RSH-CAM single point, 2 runs (14 atoms, 48 k-points): 7.1 to 7.2 min each on 16 vCPUs (AMD EPYC).", "Our DFT code, DD-RSH-CAM's screened stand-in single point with band energies (14 atoms, 48 k-points, bands at 1 k-point): 7.8 min on 16 vCPUs (AMD EPYC).", "Our DFT code, r²SCAN single point (14 atoms, 36 k-points): 13 s on 4 vCPUs (AMD EPYC).", "Our DFT code, HSE06 single point with band energies (14 atoms, 48 k-points, bands at 1 k-point): 6.0 min on 16 vCPUs (AMD EPYC).", "Our DFT code, HSE06 single point (14 atoms, 48 k-points): 3.4 min on 16 vCPUs (Intel Xeon).", "Our DFT code, r²SCAN single point with band energies (14 atoms, 72 k-points, bands at 4 k-points): 12 s on 16 vCPUs (Intel Xeon).", "Our DFT code, r²SCAN DFPT Γ-point phonons, permittivity and Born charges with their ground state (14 atoms, 128 k-points, further k-points of its own for the field's response): 6.6 min on 16 vCPUs (AMD EPYC).", "pydefect, finite-size charge corrections, 16 runs: 2 to 3 s each on 4 vCPUs (AMD EPYC), summing to 46 s.", "Our DFT code, DD-RSH-CAM single point of the perfect supercell for the step to the valence-band top (56 atoms, 1 k-point): 49 s on 16 vCPUs (Intel Xeon).", "Our DFT code, DD-RSH-CAM single point with band edges for the step to the valence-band top (14 atoms, 64 k-points): 75 s on 16 vCPUs (Intel Xeon).", "Its runs, timed or not, include those on the perfect crystal, and the semilocal search for the defect's structures."]}}